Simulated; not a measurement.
{"formula": "Sc2O2IBr", "space_group": "C2/m", "property": "orbital make-up of the electronic states", "method": {"name": "r²SCAN+rVV10, with Löwdin's projections of the states", "program": "our DFT code", "known_error": "In our tests on 61 crystals, our DFT code and VASP agreed within 0.05 eV on a centre and 1 point on a share nine times in ten, but another choice of orbitals often changes a share by 10 to 60% of itself, and typically moves a centre by 0.1 eV, or by 0.3 for an early metal's d and 0.7 for a metal's p."}, "notes": ["Our DFT code projects the states on free atoms' orbitals, made orthogonal by Löwdin's method, and our own script averages over energy, so counts and shares are approximate.", "A shell's centre is the mean energy of the middle 80% of its filled states, over all its element's atoms, and its marks are the means around their 10% and 90% points. Its count includes its share of the bonds, so a formally empty shell has one too.", "What a shell has below the lowest energy that is counted, as in the 2s bands of N, O and F, is left out, so its count can be short.", "Energies are from the valence-band top, and states are counted down to −12 eV. A shell may have gaps between its marks, so its centre is a mean and needn't be a level. Weight in a distant band can pull a mark far out, and the centre too.", "The shares of the highest filled and the lowest empty state are means over any states that are degenerate with them. Those within 0.3 eV can differ, since a flatter band nearby can outweigh that state.", "The rest of the states lies in shells that aren't named, such as most elements' outer s, or in no orbital, as between the atoms. Most metals' empty p shells aren't projected on, so their neighbours' counts and shares take in part of that weight.", "The d shell of Sc is wide enough to take in part of the neighbours' states, so its weight in the filled states can be too high.", "These states are calculated without spin–orbit coupling, which would split Br 4p and I 5p.", "The remaining notes are on the crystal's structure and ground state.", "The gap in r²SCAN+rVV10 is typically 20 to 30% too narrow, by our tests.", "With spin–orbit coupling a gap in r²SCAN+rVV10 is usually too narrow, so it needn't be nearer the real one than the gap without."], "structure": {"cell": {"a": 18.515, "b": 3.82, "c": 7.094, "beta": 93.04}, "sites": [["Sc", "4i", 0.196, 0, 0.1166], ["Sc", "4i", 0.1985, 0, 0.6189], ["O", "4i", 0.2555, 0, 0.3715], ["O", "4i", 0.2575, 0, 0.8807], ["I", "4i", 0.4058, 0, 0.6459], ["Br", "4i", 0.0883, 0, 0.8486]], "relaxed_in": "r²SCAN+rVV10", "starting_structure": "a calculated one, made by putting other elements into a structure from the Materials Project or the Crystallography Open Database and relaxing it with the learned potential PET-OMat"}, "values": {"filled_shells": {"Sc 3d": {"electrons_per_atom": 1.3, "centre_eV": -3.64, "lower_mark_eV": -5.2, "upper_mark_eV": -1.4}, "O 2p": {"electrons_per_atom": 4.9, "centre_eV": -3.82, "lower_mark_eV": -5.2, "upper_mark_eV": -2.1}, "I 5p": {"electrons_per_atom": 5.4, "centre_eV": -1.44, "lower_mark_eV": -3.3, "upper_mark_eV": -0.6}, "Br 4p": {"electrons_per_atom": 5.4, "centre_eV": -2.12, "lower_mark_eV": -3.2, "upper_mark_eV": -1.0}}, "shares_within_0.3_eV_of_the_valence_band_top_percent": {"I 5p": 84, "Sc 3d": 7, "Br 4p": 6, "O 2p": 3, "the rest": 1}, "shares_within_0.3_eV_of_the_conduction_band_bottom_percent": {"Sc 3d": 92, "O 2p": 2, "Br 4p": 1, "I 5p": 1, "the rest": 4}, "shares_of_the_highest_filled_state_percent": {"I 5p": 82, "Br 4p": 8, "Sc 3d": 6, "O 2p": 3, "the rest": 1}, "shares_of_the_lowest_empty_state_percent": {"Sc 3d": 89, "O 2p": 2, "Br 4p": 1, "the rest": 7}}, "ground_state": {"method": "r²SCAN+rVV10", "program": "our DFT code", "energy_above_hull_meV_per_atom": 0, "magnetic_order": "none"}, "run_times": {"this_property": ["Our DFT code, r²SCAN+rVV10 single point with density of states (12 atoms, 196 k-points, 1,800-point k-mesh for the density of states): 90 s on 16 vCPUs (Intel Xeon)."]}}